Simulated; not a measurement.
{"formula": "(NH4)2Nd2(CO3)(C2O4)3·2H2O", "space_group": "P-1", "property": "band gap", "method": {"name": "HSE06, without phonons or spin–orbit coupling", "program": "our DFT code", "known_error": "In our tests on crystals other than halides to which it gave 4 to 6 eV, HSE06 missed 14 measured band gaps by 0.4 eV on average, nearly always too narrow, and 28 edges of absorption by as much, either way."}, "notes": ["Real 4f levels can lie within the gap, and absorb light below it.", "Coordinates of k are in the reciprocal axes of the conventional cell.", "The remaining notes are on the crystal's structure and ground state.", "Nd is calculated as trivalent, with its 4f electrons held in the core, so their moment and levels are left out. Its PAW file is pslibrary's, regenerated with an added f projector that was set by agreement with VASP."], "structure": {"cell": {"a": 8.571, "b": 9.467, "c": 10.318, "alpha": 73.3, "beta": 87.61, "gamma": 80.06}, "sites": [["N", "2i", 0.1827, 0.3438, 0.3595], ["N", "2i", 0.2822, 0.7968, 0.8515], ["H", "2i", 0.1688, 0.6461, 0.1597], ["H", "2i", 0.1449, 0.6705, 0.3036], ["H", "2i", 0.1451, 0.2619, 0.327], ["H", "2i", 0.1443, 0.3353, 0.4563], ["H", "2i", 0.1362, 0.4496, 0.3006], ["H", "2i", 0.1978, 0.7883, 0.7877], ["H", "2i", 0.2453, 0.886, 0.891], ["H", "2i", 0.3049, 0.6992, 0.9305], ["H", "2i", 0.3048, 0.3296, 0.3582], ["H", "2i", 0.3576, 0.4441, 0.0603], ["H", "2i", 0.3853, 0.813, 0.799], ["H", "2i", 0.4338, 0.5369, 0.1355], ["Nd", "2i", 0.1952, 0.3086, 0.8177], ["Nd", "2i", 0.354, 0.9, 0.41], ["C", "2i", 0.0127, 0.9365, 0.5669], ["C", "2i", 0.0174, 0.5731, 0.9479], ["C", "2i", 0.2664, 0.5703, 0.5431], ["C", "2i", 0.2871, 0.0218, 0.0825], ["C", "2i", 0.3052, 0.1356, 0.6342], ["C", "2i", 0.3585, 0.1494, 0.1131], ["C", "2i", 0.3934, 0.5747, 0.6442], ["O", "2i", 0.0326, 0.3062, 0.0257], ["O", "2i", 0.0897, 0.6517, 0.2294], ["O", "2i", 0.0942, 0.5586, 0.8447], ["O", "2i", 0.101, 0.0732, 0.3518], ["O", "2i", 0.1432, 0.8504, 0.5844], ["O", "2i", 0.1581, 0.1597, 0.6555], ["O", "2i", 0.1726, 0.4801, 0.583], ["O", "2i", 0.2427, 0.0454, 0.9618], ["O", "2i", 0.2697, 0.6598, 0.426], ["O", "2i", 0.2827, 0.9067, 0.1776], ["O", "2i", 0.3407, 0.5398, 0.0815], ["O", "2i", 0.3694, 0.0647, 0.5503], ["O", "2i", 0.3694, 0.264, 0.0164], ["O", "2i", 0.4047, 0.4756, 0.7557], ["O", "2i", 0.4045, 0.1287, 0.2319], ["O", "2i", 0.4017, 0.187, 0.6964], ["O", "2i", 0.4738, 0.6782, 0.6058]], "relaxed_in": "r²SCAN+rVV10", "starting_structure": "a measured one from the Crystallography Open Database"}, "values": {"band_gap_eV": 5.07, "gap_type": "indirect, but nearly direct", "valence_top_at": "Γ", "conduction_bottom_at": "zone-boundary point k = (0, 0.5, 0.5)", "least_direct_gap_eV": 5.08, "least_direct_gap_at": "zone-boundary point k = (0.5, 0.5, 0.5)"}, "ground_state": {"method": "r²SCAN+rVV10", "program": "our DFT code", "energy_above_hull_meV_per_atom": 29, "band_gap_eV": 3.72, "magnetic_order_without_4f_moments": "none"}, "run_times": {"this_property": ["Our DFT code, HSE06 single point with band energies (80 atoms, 8 k-points, bands at 7 k-points): 8.2 min on 32 vCPUs (AMD EPYC)."]}}